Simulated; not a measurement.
{"formula": "RhF3", "space_group": "Fd-3m", "property": "spin–orbit splittings at the band edges", "method": {"name": "r²SCAN with spin–orbit coupling", "program": "dft", "known_error": "In our tests on 11 semiconductors with no atom heavier than tellurium, r²SCAN's split-off energies were typically 5% under the measured ones (in Carrier and Wei, arXiv:cond-mat/0403409), while its gaps are usually too narrow, and its spin splittings have had only one test against measurement (Sakano et al., arXiv:1205.3005)."}, "notes": ["The bands, and so the gap, were made self-consistent with spin–orbit coupling, with no atom moved.", "The crystal has an inversion, which with time reversal keeps every level twofold, so no band's spins are split.", "The remaining notes are on the crystal's structure and ground state.", "In our tests on compounds of Rh, Ir, Pd, Pt or Au with oxygen or a halogen, the gap in r²SCAN was typically 30 to 50% narrower than HSE06's, which may itself be too wide."], "structure": {"origin_choice": 2, "cell": {"a": 10.27}, "sites": [["Rh", "16c", 0, 0, 0], ["F", "48f", 0.3261, 0.125, 0.125]], "relaxed_in": "r²SCAN", "starting_structure": "a calculated one from the Open Quantum Materials Database"}, "values": {"r²SCAN_gap_without_the_coupling_eV": 1.38, "r²SCAN_gap_with_the_coupling_eV": 1.28, "valence_top_at": "Γ", "conduction_bottom_at": "Γ", "valence_spin_splitting_meV": 0, "valence_spin_splitting_coefficient_α_eV_Å": 0, "conduction_spin_splitting_meV": 0, "conduction_spin_splitting_coefficient_α_eV_Å": 0}, "ground_state": {"method": "r²SCAN", "program": "dft", "energy_above_hull_meV_per_atom": 31, "magnetic_order": "none"}, "notes_on_the_results": {"notes": ["Without the coupling, neither edge is a threefold level that lies clear of the other bands, so no split-off energy is given.", "The remaining notes are on the crystal's structure and ground state.", "The crystal lies 31 meV per atom above another structure of this formula, a measured one (COD 2310599) in space group R-3c."]}, "run_times": {"this_property": ["r²SCAN+SOC single point with band energies (16 atoms, 4×4×4 k-mesh, with a search for the band edges over many further k-points): 10 s on 16 vCPUs (AMD EPYC)."]}}